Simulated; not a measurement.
{"formula": "Ca3Se2S", "space_group": "P-3m1", "property": "relaxed structure and formation energy", "method": {"name": "r²SCAN+rVV10", "program": "dft", "known_error": "On compounds with a large volume per atom in our tests, it missed measured formation enthalpies by 0.06 eV per atom and volumes by 1.7% on average. Its competing phases and elements may have used one too. Put on one zero, their energies agreed within 0.13 meV per atom in nine of ten, but about one magnetic run in fifty ended in another state."}, "notes": ["A learned potential took the relaxation's first steps, and DFT finished it. No distortion of lower symmetry was looked for, except any that an order of spins or orbitals brings, so the crystal may be unstable against one.", "The hull is built from a list of measured and predicted phases of these elements, in the same method. Most of those were relaxed by a learned potential and then loosely by DFT, which in a few left the potential's cell as it was.", "A label such as Ca1 counts that element's sites, in the structure's order.", "The formation energy is relative to fcc Ca, trigonal Se and orthorhombic S₈.", "The gap in r²SCAN+rVV10 is typically 20 to 30% too narrow, by our tests."], "values": {"formation_energy_eV_per_atom": -2.38, "energy_above_hull_meV_per_atom": 6, "cohesive_energy_eV_per_atom": 4.9, "band_gap_eV": 2.45, "gap_is_direct": false, "least_direct_gap_eV": 3.33, "density_g_per_cm3": 3.47, "volume_Å3_per_atom": 24.77, "magnetic_order": "none", "dimensions_of_bonding": 3, "is_polar": false, "nearest_neighbours_Å": {"Ca–S": 2.87, "Ca–Se": 2.94}, "neighbours": {"Ca1": "6 Se at 2.94 Å [CaSe₆ octahedron]", "Ca2": "3 S at 2.87 Å and 3 Se at 2.94 Å [CaS₃Se₃ octahedron]", "Se": "6 Ca at 2.94 Å", "S": "6 Ca at 2.87 Å"}, "shortest_distances_of_other_pairs_Å": {"Ca–Ca": 4.0}, "lowest_mixture_of_other_formulas": [{"formula": "CaSe", "space_group": "Fm-3m", "share_of_atoms": 0.667, "formation_energy_eV_per_atom": -2.337, "structure_is_from": "the Materials Project"}, {"formula": "CaS", "space_group": "Fm-3m", "share_of_atoms": 0.333, "formation_energy_eV_per_atom": -2.485, "structure_is_from": "the Materials Project"}], "energy_above_that_mixture_meV_per_atom": 6}, "structure": {"cell": {"a": 4.122, "c": 10.1}, "sites": [["Ca", "1a", 0, 0, 0], ["Ca", "2d", "1/3", "2/3", 0.341], ["Se", "2d", "1/3", "2/3", 0.8296], ["S", "1b", 0, 0, 0.5]], "relaxed_in": "r²SCAN+rVV10", "before_relaxation": {"source": "a calculated one from the Open Quantum Materials Database", "space_group": "P-3m1", "cell": {"a": 4.151, "c": 10.182}, "sites": [["Ca", "1a", 0, 0, 0], ["Ca", "2d", "1/3", "2/3", 0.3413], ["Se", "2d", "1/3", "2/3", 0.8296], ["S", "1b", 0, 0, 0.5]]}}, "notes_on_the_results": {"notes": ["Through its 6 Se, Ca1 shares edges with 12 Ca, and corners with 6 Ca (Ca–Se–Ca 180°). Through its 3 Se and 3 S, Ca2 shares edges with 12 Ca, and corners with 6 Ca (Ca–S/Se–Ca 180°).", "Another structure of this formula, one from Alexandria in space group Immm, lies 2 meV per atom above the crystal, which counts as a tie, and has nearly the same volume.", "No moments survive from a start with parallel spins.", "The band gap is indirect, from Γ to M. The least direct gap lies at M."]}, "run_times": {"relaxation_and_ground_state": ["The learned potential PET-MAD, first guess at the structure, which DFT may not use (6 atoms): 12 s on 4 vCPUs (AMD EPYC).", "r²SCAN+rVV10 single point, 2 runs (6 atoms): 10 s (72 k-points, spin-polarised) and 10 s (243 k-points) on 4 vCPUs (AMD EPYC).", "r²SCAN+rVV10 relaxation (6 atoms, 72 k-points, 5 steps): 9 s on 4 vCPUs (AMD EPYC).", "r²SCAN+rVV10 single point with band energies, 2 runs (6 atoms, 72 k-points): 9 s (bands at 11 k-points) and 11 s (bands at 58 k-points) on 4 vCPUs (AMD EPYC).", "Together these used 4.1 vCPU-minutes."]}}